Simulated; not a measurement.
{"formula": "HgB2C8N8", "space_group": "P-3m1", "property": "one free layer's structure and bands, and the energy to peel it off the crystal", "method": {"name": "r²SCAN+rVV10, with HSE06 for the gap that is marked so", "program": "dft", "known_error": "In our tests its exfoliation energies lay within the wide scatter of measurements for three crystals and 35% under the one measurement for a fourth, the gaps of 11 monolayers were on average a fifth narrower than tunnelling spectra give on a substrate (which itself narrows them), and the ionisation energies of three dichalcogenides were within 0.15 eV of the usual values on a substrate, so that with the narrow gaps their affinities came out 0.4 to 0.6 eV too large, while wide-gap BN's ionisation energy was 1.5 eV too small. Those tests were all without HSE06."}, "notes": ["The layer's other figures leave out spin–orbit coupling.", "The shortest contact between the crystal's layers is C–N.", "The layer was relaxed with about 14 Å of vacuum between its images, keeping its symmetry, and wasn't tested for distortions or unstable vibrations. Its cell is converged to about 0.3% by its stress, with any steps made between relaxations in fixed cells.", "The space group and the ground state are the bulk crystal's, as are the sizes of the errors in the later notes, though their warnings about the method hold for the layer too.", "The remaining notes are on the crystal's structure and ground state.", "The gap in r²SCAN+rVV10 is typically 20 to 30% too narrow, by our tests.", "With spin–orbit coupling a gap in r²SCAN+rVV10 is usually too narrow, so it needn't be nearer the real one than the gap without."], "caution": "Some of these results are doubtful; see the notes after them.", "values": {"exfoliation_energy_meV_per_Å2": 22.4, "exfoliation_energy_meV_per_atom": 62, "layer_band_gap_eV": 5.26, "layer_gap_is_direct": null, "layer_least_direct_gap_eV": 5.26, "layer_least_direct_gap_at": "Γ", "layer_band_gap_hse06_eV": 6.44, "layer_band_gap_with_spin_orbit_eV": 5.21, "layer_ionisation_energy_eV": 9.92, "layer_electron_affinity_eV": 4.66, "layer_magnetic_order": "none", "layer_thickness_between_outermost_nuclei_Å": 10.01, "layer_strain_when_freed_percent": 0.8, "layer_spacing_in_the_crystal_Å": 5.87, "shortest_contact_between_layers_Å": 3.01}, "structure": {"free_layer": {"layer_group_in_its_standard_setting": "p-3m1", "cell": {"a": 7.866, "b": 7.866, "gamma": 120.0}, "columns": ["element", "x", "y", "height_Å"], "atoms": [["Hg", 0.0, 0.0, 0.0], ["B", 0.6667, 0.3333, -2.286], ["B", 0.3333, 0.6667, 2.286], ["C", 0.6667, 0.3333, -3.853], ["C", 0.4486, 0.2243, -1.719], ["C", 0.7757, 0.2243, -1.719], ["C", 0.7757, 0.5514, -1.719], ["C", 0.2243, 0.4486, 1.719], ["C", 0.2243, 0.7757, 1.719], ["C", 0.5514, 0.7757, 1.719], ["C", 0.3333, 0.6667, 3.853], ["N", 0.6667, 0.3333, -5.006], ["N", 0.2913, 0.1457, -1.302], ["N", 0.8543, 0.1457, -1.302], ["N", 0.8543, 0.7087, -1.302], ["N", 0.1457, 0.2913, 1.302], ["N", 0.1457, 0.8543, 1.302], ["N", 0.7087, 0.8543, 1.302], ["N", 0.3333, 0.6667, 5.006]], "relaxed_in": "r²SCAN+rVV10"}, "bulk_crystal": {"cell": {"a": 7.804, "c": 5.875}, "sites": [["Hg", "1a", 0, 0, 0], ["B", "2d", "1/3", "2/3", 0.385], ["C", "2d", "1/3", "2/3", 0.6541], ["C", "6i", 0.223, 0.777, 0.2947], ["N", "2d", "1/3", "2/3", 0.8503], ["N", "6i", 0.1421, 0.8579, 0.2343]], "relaxed_in": "r²SCAN+rVV10", "starting_structure": "a calculated one from the Open Quantum Materials Database"}}, "ground_state": {"method": "r²SCAN+rVV10", "program": "dft", "energy_above_hull_meV_per_atom": 680, "magnetic_order": "none"}, "notes_on_the_results": {"notes": ["The layer's gap comes out indirect, with its valence top at M and its conduction bottom at Γ, but by under 0.1 eV, too little for the method to settle.", "In HSE06, by the DFT code, at the same positions and without spin–orbit coupling, the layer's gap is 6.44 eV, direct or nearly so. The crystal's gap in HSE06 is 6.38 eV.", "In the DFT code's r²SCAN+rVV10, the layer's gap is 5.21 eV with spin–orbit coupling and 5.26 eV without."]}, "run_times": {"this_property": ["r²SCAN+rVV10 single point, 5 runs (19 atoms): from 10 s (45 k-points) to 20 s (9 k-points, cell with vacuum) on 4 vCPUs (Intel Xeon), summing to 77 s.", "r²SCAN+rVV10 relaxation in a fixed cell, 3 runs (19 atoms, 9 k-points, cell with vacuum): from 19 s (5 steps) to 41 s (6 steps) on 4 vCPUs, summing to 80 s.", "r²SCAN+rVV10 single point with band energies, 4 runs (19 atoms, 9 k-points, cell with vacuum): from 13 s (bands at 19 k-points) to 21 s (bands at 36 k-points) on 16 vCPUs (Intel Xeon), summing to 63 s.", "HSE06 single point with band energies (19 atoms, 9 k-points, bands at 2 k-points, cell with vacuum): 20 s on 32 vCPUs (Intel Xeon).", "HSE06 single point with band energies (19 atoms, 36 k-points, bands at 2 k-points): 21 s on 16 vCPUs (Intel Xeon).", "r²SCAN+rVV10+SOC single point with band energies (19 atoms, 9 k-points, bands at 9 k-points, cell with vacuum): 27 s on 16 vCPUs (Intel Xeon).", "Together these used 51 vCPU-minutes."]}}